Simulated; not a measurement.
{"formula": "SrNi12Si6", "space_group": "R-3m", "property": "plasma frequency and Fermi velocity", "method": {"name": "r²SCAN", "program": "The DFT code and BoltzTraP2 26.3.1", "known_error": "In our tests on 28 metals, its plasma frequencies missed the measured ones by 13% in the median and were mostly too high, most of all in the magnets Fe and FeSn, at 1.7 and 2.6 times the measured."}, "notes": ["BoltzTraP2 interpolated the bands from 288 irreducible k-points. The sums over the Fermi surface are at 300 K, without spin–orbit coupling. The plasma frequency is Drude's, unscreened. All electrons are taken to have one mean free path λ, which isn't calculated. Correlations that make electrons heavier are left out."], "values": {"plasma_frequency_eV": 2.85, "rms_fermi_velocity_1e5_m_per_s": 2.71, "resistivity_times_mean_free_path_1e-16_ohm_m2": 17.7, "lowest_plasma_frequency_eV": 2.69, "highest_plasma_frequency_eV": 3.16, "resistivity_times_mean_free_path_along_best_axis_1e-16_ohm_m2": 15.1, "resistivity_times_mean_free_path_along_worst_axis_1e-16_ohm_m2": 19.3}, "structure": {"cell": {"a": 10.392, "c": 7.801}, "sites": [["Sr", "3a", 0, 0, 0], ["Ni", "18g", 0.3725, 0, 0.5], ["Ni", "18h", 0.0932, 0.9068, 0.3506], ["Si", "18h", 0.1454, 0.8546, 0.6094]], "relaxed_in": "r²SCAN", "starting_structure": "a calculated one from the Alexandria database"}, "ground_state": {"method": "r²SCAN", "program": "dft", "energy_above_hull_meV_per_atom": 86, "magnetic_order": "none"}, "notes_on_the_results": {"notes": ["The plasma frequency is 2.69 eV in the ab plane and 3.16 along c, with a root mean square of 2.85. On their own k-mesh, these sums have 0.54 states per eV and atom at the Fermi level.", "The resistivity times λ is 19.3 × 10⁻¹⁶ Ω m² in the ab plane and 15.1 along c, with a harmonic mean of 17.7."]}, "run_times": {"this_property": ["r²SCAN single point with band energies, 5 runs (19 atoms, 6×6×6 k-mesh): from 22 s (bands at 44 k-points) to 72 s (bands at 320 k-points) on 16 vCPUs (Intel Xeon), summing to 3.6 min.", "BoltzTraP2, band interpolation and Boltzmann transport, 3 runs (19 atoms, 8 bands): from 2 s (44 irreducible k-points) to 3 s (288 irreducible k-points) on 4 vCPUs (AMD EPYC), summing to 8 s.", "Together these used 58 vCPU-minutes."]}}